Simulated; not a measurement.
{"formula": "MnFe2O4", "space_group": "Fd-3m", "property": "relaxed structure and ground state", "method": {"name": "LAK", "program": "VASP 6.6.1", "in_general": "The crystal is relaxed with density functional theory in VASP, a plane-wave PAW code, using LAK, a meta-GGA functional, with spin. DFT starts from a learned potential's guess (PET-MAD or PET-OMat) where that lies near the starting structure, and from the starting structure too where the guess goes far. A few collinear magnetic orders are tried wherever a moment survives, and the relaxation keeps the starting symmetry unless such an order lowers it. All this is at 0 K, for perfectly ordered crystals, without zero-point energy, spin–orbit coupling, a Hubbard U or long-range dispersion forces. VASP gives the energies, forces and stresses, and our own optimiser moves the atoms and the cell, with the stress corrected for the finite cutoff.", "caveats": ["It is calculated as a normal spinel, with all the Mn on the tetrahedral sites. Real samples are partly inverted."]}, "values": {"volume_Å3_per_atom": 11.2, "density_g_per_cm3": 4.88, "formation_energy_eV_per_atom": -1.948, "band_gap_eV": 0.34, "least_direct_gap_eV": 0.34, "magnetic_order": "ferrimagnetic", "net_spin_moment_μB_per_formula_unit": 5.0, "largest_atomic_spin_moment_μB": 3.95}, "structure": {"origin_choice": 2, "cell": {"a": 8.56}, "sites": [["Mn", "8a", 0.125, 0.125, 0.125], ["Fe", "16d", 0.5, 0.5, 0.5], ["O", "32e", 0.2603, 0.2603, 0.2603]], "relaxed_in": "LAK", "starting_structure": "a measured one from the Crystallography Open Database", "before_relaxation": {"space_group": "Fd-3m", "origin_choice": 2, "cell": {"a": 8.498}, "sites": [["Mn", "8a", 0.125, 0.125, 0.125], ["Fe", "16d", 0.5, 0.5, 0.5], ["O", "32e", 0.2639, 0.2639, 0.2639]]}}, "measured": ["The calculation began from the structure of COD 1528316 (Antic et al., The Journal of Physical Chemistry B, 2004)."], "notes_on_the_results": {"notes": ["Relaxed MnFe₂O₄: space group Fd-3m, 14 atoms in the primitive cell, 11.20 Å³ per atom, 4.88 g/cm³", "Neighbours: Mn has 4 O at 2.01 Å [MnO₄ tetrahedron]. Fe has 6 O at 2.06 Å [FeO₆ octahedron, angles 85 to 95°]. O has 1 Mn at 2.01 Å and 3 Fe at 2.06 Å. The shortest Fe–Fe distance is 3.03 Å, Mn–Fe 3.55 Å and Mn–Mn 3.71 Å.", "Formation energy: −1.948 eV per atom, from antiferromagnetic δ-Mn (space group Im-3m, not its usual form), ferromagnetic bcc Fe (space group Im-3m) and O₂ molecules.", "Magnetism: ferrimagnetic, with a net moment of 5.00 μB per formula unit (μ₀M = 0.743 T). Spins are parallel out to 3.03 Å, and opposed in all of the Fe–Mn pairs at 3.55 Å and in none of the Mn–Mn pairs at 3.71 Å. The moments within atomic spheres, whose radii are about 0.4 of each atom's shortest bond and so grow with it, are Mn −3.85, Fe 3.95, O 0.28 μB.", "This is the lowest state found from ten collinear starts. On the structure relaxed from parallel spins, rougher runs with fewer k-points give the states these energies in meV per Mn or Fe atom, by the share of pairs that are opposed: this order (none of Fe–Fe at 3.06 Å, all of Fe–Mn at 3.59 Å and none of Mn–Mn at 3.75 Å), −195; half of Fe–Fe at 3.06 Å, 3/4 of Fe–Mn at 3.59 Å and none of Mn–Mn at 3.75 Å, −151; 2/3 of Fe–Fe at 3.06 Å, half of Fe–Mn at 3.59 Å and half of Mn–Mn at 3.75 Å, −116; parallel, 0. With each relaxed and with the full k-points, this state lies 230 meV per Mn or Fe atom below parallel spins. The list leaves out further states, from −112 up.", "Band gap (LAK): 0.34 eV, direct, at Γ. Both edges belong to the minority spin."]}, "run_times": {"this_calculation": ["VASP, LAK single point, 13 runs (spin-polarised): from 4.9 min (14 atoms, 3×3×3 k-mesh, light settings) to 24 min (28 atoms, 32 k-points, light settings) on 4 vCPUs (AMD EPYC), summing to 2.2 h.", "VASP, LAK single point (28 atoms, 32 k-points, spin-polarised, light settings): 14 min on 16 vCPUs (AMD EPYC).", "The learned potential PET-OMat, finite-difference Hessian to precondition DFT's relaxation, 2 runs (14 atoms): 8 to 12 s each on 4 vCPUs.", "VASP, LAK relaxation, 2 runs (14 atoms, 4×4×4 k-mesh, spin-polarised): 9.7 min (4 steps) and 22 min (3 steps) on 16 vCPUs (AMD EPYC).", "VASP, LAK single point with band energies (14 atoms, 5×5×5 k-mesh, bands at 49 k-points, spin-polarised): 9.6 min on 16 vCPUs (AMD EPYC).", "Together these used 23 vCPU-hours."]}}